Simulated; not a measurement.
{"formula": "GeTa2O6", "space_group": "Cc", "property": "point defect", "of": {"defect": "Ta vacancy", "site": ["Ta", "4a", 0.1637, 0.2474, 0.3718]}, "method": {"name": "HSE06 supercell at one k-point, with the atoms held where r²SCAN left them after a search in PBEsol, and corrected for its size", "program": "VASP 6.6.1, with our DFT code for the band gap and the permittivities, and pydefect 0.10.1 for the correction"}, "notes": ["Only the nearest neighbours are listed, so longer bonds may be left out.", "In such a compound of Ta, HSE06's gap may be too wide as well as too narrow, and the levels' depths err with it.", "The remaining notes are on the crystal's structure and ground state.", "The gap in r²SCAN is typically 20 to 30% too narrow, by our tests."], "caution": "Some of these results are doubtful; see the notes after them.", "structure": {"cell": {"a": 16.9, "b": 4.856, "c": 5.547, "beta": 90.03}, "sites": [["Ge", "4a", 0, 0.1912, 0], ["Ta", "4a", 0.1637, 0.2474, 0.3718], ["Ta", "4a", 0.3268, 0.2544, 0.0341], ["O", "4a", 0.0618, 0.0775, 0.2991], ["O", "4a", 0.1348, 0.4578, 0.6354], ["O", "4a", 0.2103, 0.0627, 0.0495], ["O", "4a", 0.2738, 0.436, 0.3448], ["O", "4a", 0.3502, 0.044, 0.7607], ["O", "4a", 0.4235, 0.4244, 0.0804]], "relaxed_in": "r²SCAN", "starting_structure": "a guess, made by putting other elements into another crystal's structure, and relaxing or resizing it with learned potentials"}, "values": {"host_band_gap_eV": 3.3, "stable_charges": null, "transition_levels": [{"charges": "+1/-3", "above_valence_band_eV": null, "below_conduction_band_eV": null}, {"charges": "-3/-5", "above_valence_band_eV": 2.34, "below_conduction_band_eV": 0.96}]}, "ground_state": {"method": "r²SCAN", "program": "our DFT code", "energy_above_hull_meV_per_atom": 18, "magnetic_order": "none"}, "notes_on_the_results": {"notes": ["Charges from +1 to −5 were calculated, in a supercell of 72 atoms whose images lie 10.4 Å apart. There, at one mean-value k-point, away from Γ, VASP relaxed 72 defect structures with PBEsol, and then, with r²SCAN, the best at each charge that the defect held. A relaxation stops, often at its first step in the second functional, once it is predicted to gain under 4 meV more in the first or 8 meV in the second, and that gain is counted. One that runs out of steps may have up to 50 meV left. The size correction (after Kumagai and Oba) uses a static permittivity of 20 to 45 by axis. Of two sites it is on the one that is lowest at a charge of −5, by 0.01 eV in PBEsol. Its other charges were started only there, and on another site its levels may differ.", "VASP then ran HSE06 on eight of the defect's structures and on the perfect cell, with the atoms held. Those are the states that were stable in r²SCAN or might become so, and the hybrid hasn't tested any other charge. The valence-band top is the perfect cell's highest level, moved by r²SCAN's step from its k-point to the true top, and the gap of 3.3 eV is HSE06's by our DFT code. These values leave out spin–orbit coupling, which narrows the ground state's gap by 0.05 eV.", "The study in r²SCAN has these doubts. The closed shell at a charge of −1 came out unstable beside a stable open one, from whose structure it wasn't started. So a lower form or spin of it may have been missed, and its energy and levels aren't settled. That charge may be the lowest in mid-gap, so the energy there isn't settled. With the Fermi level at the valence-band top, Ge on Ta's site and a distant vacancy of Ge together cost 1.4 eV less, so there this vacancy may turn into such a pair. The hybrid ran only on its structures, so a level beside a charge of −1 isn't settled here either.", "As the Fermi level rises through the gap, the defect's charge seems to go from +1 to −3, then −5. (+1/−3) isn't settled, and came out 1.45 eV above the valence-band top and 1.84 eV below the conduction-band bottom. It takes more than one electron at once (negative U), and there the charge 0 lies 0.03 eV higher, −1 lies 0.30 eV higher and −2 lies 0.39 eV higher. (−3/−5) lies 2.34 eV above the valence-band top and 0.96 eV below the conduction-band bottom. It takes more than one electron at once (negative U), and there the charge −4 lies 0.87 eV higher.", "Counting from the valence-band top, the study from r²SCAN's energies, in the same gap, has (+1/0) at 1.26 eV; (0/−3) at 1.33 eV; (−3/−5) at 2.23 eV. Not all of that study's levels are settled.", "At a charge of −5, its 6 nearest O (at first 1.85 to 2.15 Å away) move about 0.2 Å outwards. At a charge of −3, one Ge atom nearby moves 2.0 Å towards the site, and then has 4 O at 1.71 to 1.83 Å. At a charge of +1, one Ge atom nearby moves 1.9 Å, and then has 4 O at 1.76 to 1.81 Å.", "At a charge of −3 or above, the vacancy's holes can bond the anions around it in many ways. So further starting structures brought those anions together, or moved one towards the empty site. The most promising new structures, if any, were also relaxed in r²SCAN, and count where it finds them clearly lower. A still lower one isn't ruled out. At a charge of −5 the correction for the cell's size is 2.6 eV. It takes the charge as a point, and hasn't been tested here at so high a charge, so what rests on that state is less sure than usual."], "on_the_method": {"known_error": "This sort of defect wasn't checked systematically, but donors' levels deeper than 0.1 eV were 0.3 eV from measured ones on average, and anion vacancies' 0.5 eV."}}, "run_times": {"this_property": ["Our DFT code, r²SCAN single point (18 atoms, 36 k-points): 17 s on 4 vCPUs (Intel Xeon).", "Our DFT code, HSE06 single point with band energies (18 atoms, 36 k-points, bands at 3 k-points): 93 s on 16 vCPUs (Intel Xeon).", "Our DFT code, r²SCAN single point with band energies (18 atoms, 100 k-points, bands at 4 k-points): 64 s on 4 vCPUs (Intel Xeon).", "Our DFT code, r²SCAN DFPT Γ-point phonons, permittivity and Born charges with their ground state (18 atoms, 72 k-points, further k-points of its own for the field's response): 71 s on 16 vCPUs (AMD EPYC).", "pydefect, finite-size charge corrections, 88 runs: 2 to 3 s each on 4 vCPUs, summing to 3.3 min.", "Its runs, timed or not, include those on the perfect crystal, and the semilocal search for the defect's structures."]}}